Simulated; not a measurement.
{"formula": "RbNaHfS3", "space_group": "C2/c", "property": "electric field gradients and quadrupole couplings", "method": {"name": "r²SCAN+rVV10", "program": "dft", "known_error": "In our tests on 74 crystals, 83 quadrupole couplings of various elements lay typically 10% from the measured ones, and within 25% four times in five, though small ones can be far off."}, "notes": ["The gradients are for atoms at rest. Vzz is the tensor's principal value of largest size. A coupling is the size of eQVzz/h, for the isotope's tabulated quadrupole moment Q (Stone, IAEA, INDC(NDS)-0833, 2021). A site's number counts its element's sites in the structure's order.", "Spin–orbit coupling is left out, which can move the gradients at and beside Hf. In our tests it moved some heavy elements' by next to nothing, and Bi's in Bi₂Se₃ by over half.", "The remaining notes are on the crystal's structure and ground state.", "The gap in r²SCAN+rVV10 is typically 20 to 30% too narrow, by our tests."], "caution": "Some of these results are doubtful; see the notes after them.", "values": {"sites": {"Rb": {"Vzz_1e21_V_per_m2": 3.12, "asymmetry": 0.68, "isotope": "87Rb", "quadrupole_coupling_size_MHz": 10.1, "highest_NQR_line_MHz": 5.41}, "Na": {"Vzz_1e21_V_per_m2": -0.32, "asymmetry": 0.65, "Vzz_axis": "along b (towards a neighbouring S)", "isotope": "23Na", "quadrupole_coupling_size_MHz": 0.808, "highest_NQR_line_MHz": 0.431}, "Hf": {"Vzz_1e21_V_per_m2": -6.48, "asymmetry": 0.97, "isotope": "177Hf", "quadrupole_coupling_size_MHz": 528, "highest_NQR_line_MHz": 102}, "S1": {"Vzz_1e21_V_per_m2": 1.76, "asymmetry": 0.01, "isotope": "33S", "quadrupole_coupling_size_MHz": 2.96, "highest_NQR_line_MHz": 1.48}, "S2": {"Vzz_1e21_V_per_m2": 0.79, "asymmetry": 0.48, "isotope": "33S", "quadrupole_coupling_size_MHz": 1.32, "highest_NQR_line_MHz": 0.683}}}, "structure": {"cell": {"a": 7.015, "b": 13.647, "c": 6.776, "beta": 101.16}, "sites": [["Rb", "4e", 0, 0.2434, 0.25], ["Na", "4e", 0, 0.9232, 0.25], ["Hf", "4e", 0, 0.5536, 0.25], ["S", "4e", 0, 0.7253, 0.25], ["S", "8f", 0.2317, 0.461, 0.5016]], "relaxed_in": "r²SCAN+rVV10", "starting_structure": "a calculated one, made by putting other elements into a structure from the Materials Project or the Crystallography Open Database and relaxing it with the learned potential PET-OMat"}, "ground_state": {"method": "r²SCAN+rVV10", "program": "dft", "energy_above_hull_meV_per_atom": 36, "magnetic_order": "none"}, "notes_on_the_results": {"notes": ["Where the asymmetry is near 1, Vzz's sign and axis say little."]}, "run_times": {"this_property": ["r²SCAN+rVV10 single point with electric field gradients (12 atoms, 135 k-points): 16 s on 16 vCPUs (Intel Xeon)."]}}